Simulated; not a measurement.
{"film": "amorphous In–Zn oxide (In:Zn = 1:3)", "defect": "one H in an oxygen vacancy", "method": "Plane-wave PAW DFT in VASP 6.6.1, with the potentials In_d, Ga_d_GW, Zn, O and H, at 450 eV, in a periodic amorphous cell of about 72 metal atoms, made self-consistent at the one k-point (¼, ¼, ¼). Each run begins with a rough one in PBEsol, which in a charged cell gives a BRMIX warning, as it starts from neutral atoms. Every run is a single point at a structure that r²SCAN relaxed in our DFT code, in a cell that a learned potential had quenched. A defect's structure is a minimum from a search about one site. It needn't be the lowest there, nor its charge the stable one. The cell has one defect for about 100 O, and a uniform background cancels any charge. Its O are matched to the perfect film's by the least movement, which also names any vacant site, and a distance from the defect is from the nearest of that site and its H. r²SCAN and LAK are meta-GGAs, and HSE06 is a screened hybrid. A shift is a core electron's binding energy, as XPS sees it, less its element's mean in the perfect cell. An initial-state shift has no hole, and is that of the depth of r²SCAN's 1s level, for the metals too. A shift with the hole comes from the cost in total energy of taking an electron from one atom's O 1s, In 3d, Ga 2p or Zn 2p shell and out of the cell, while the valence electrons relax, without spin, and the atoms and the other core electrons are held. That cost less the 1s level's depth is set against its mean over eight O, or two atoms of that metal, drawn at random from the perfect cell, and the difference is added to the initial-state shift. A defect's cell is aligned with the perfect one on the levels of the half of the atoms that lie furthest from the defect. The atoms described are any hydroxyl's O, the nearest metal to any H on metal and, where electrons are trapped, the nearby metal or pair of metals whose spheres gain most s electrons in r²SCAN. Beside an H, those must also match the metals that hold the electrons in our DFT code. If that leaves no O or no metal, the most changed one is added, which is that within 4 Å whose 1s level the defect moves most, up or down. In, Ga and Zn count as bonded to O within 2.65, 2.35 and 2.5 Å, and to H within 2.45, 2.2 and 2.25, and H to O within 1.3.", "film's_making": "The film is modelled by 7 cubic, periodic and stoichiometric cells of 153 atoms, with no surface and no hydrogen of their own. A learned potential cooled each from a melt, at 30 K/ps from 1,900 to 700 K, at no pressure. Most compositions were cooled more slowly, but those like this one then tend to crystallise. 3 more of this film's cells were dropped for beginning to crystallise. r²SCAN relaxed the cells to zero pressure, though a cube keeps a shear stress of about 1 GPa, and aged them: it put a vacancy (neutral, and +2) or a proton at each O, or a hydride beside each metal atom, relaxed, undid that and relaxed again, and kept any form that was over 0.04 eV lower with no O–O or metal–metal bond. A wider search can still find lower ones. A sputtered or ALD film isn't made so, and its structure may differ.", "known_errors": "An initial-state shift can have the wrong sign beside a defect: in our first 450 or so defects, r²SCAN's hole added 0.4 to 1.0 eV at a hydroxyl, and took 0.3 to 1.0 eV from a metal with trapped electrons, 0.2 ± 0.1 from a hydride's metal and 0.1 ± 0.2 from an O beside a vacancy. Beside a charged defect that was alone, with no free carriers, the shifts would be roughly 0.2 eV higher for each positive charge and lower for each negative one, which can be 100% of them, and that isn't added. The few drawn atoms leave the zero of the shifts with a hole unsure by about 0.04 eV, or 8% of a shift of 0.5 eV. In five defects' cells, a cutoff of 600 eV or four k-points moved r²SCAN's shifts by at most 0.01 eV, or 2% of their mean size. Between gases, such shifts were within about 5% of those of PySCF with all electrons, though each metal had only two or three gases. No larger cell was tried, and no second code has repeated a film.", "lab_check": "Against hydroxyls' measured O 1s shifts in eight crystalline hydroxides and oxyhydroxides, r²SCAN's were 14% (0.16 eV) off on average, mostly too small, which passes our bar of 25%. LAK's and HSE06's were 12% off. In amorphous InGaZnO₄, ZnGa₂O₄ and ZnAl₂O₄, seven separations of O 1s from a metal's line, less the same in that metal's own oxide, were 92% (0.23 eV) off in r²SCAN, which misses that bar, though the sources themselves scatter by 0.1 to 0.3 eV. The shifts of metal–metal bonds in GaSe and InSe had the right sign and were 33% too small, but are too few for a test. No shift at a vacancy or a hydride was checked.", "series": "XPS shifts: single H atoms in oxygen vacancies in amorphous In–Zn oxide (In:Zn = 1:3)", "cell": {"name": "cell 1, site 94", "atoms_with_no_defect": "In18 Zn54 O81", "side_Å": 12.35, "film's_density_g/cm³": 6.03}, "charge": "+1", "hydrogen_is": "H on metal", "metals_about_the_vacant_site_in_the_perfect_film": "In2Zn", "atoms_within_4_Å_of_the_defect_or_described_below,_by_their_numbers_in_this_cell,_xyz_in_Å": "the vacant site: -0.23 -0.45 0.09; H 152: 0.00 0.00 0.00; Zn 62: 0.81 -0.22 -1.41; In 11: -1.13 1.10 1.14; O 129: -1.61 -0.73 2.08; Zn 48: 2.15 0.51 1.53; Zn 46: -1.08 -2.65 -1.21; In 7: -0.13 -2.18 2.17; O 94: 0.98 1.68 -1.94; O 123: -0.25 -1.43 -2.47; O 135: 0.63 1.14 2.42; O 127: -0.16 -3.30 0.36; O 116: 1.88 -1.47 1.77; O 113: -2.78 -2.09 -0.49; O 151: -1.09 2.93 -0.31; O 145: -3.12 0.90 0.22; O 90: 2.54 -1.23 -1.58; Zn 71: 1.89 2.71 -0.52; O 143: 3.17 1.22 0.05; Zn 31: -2.99 -1.98 1.50; Zn 35: -3.40 -0.41 -1.29; Zn 28: 2.95 -2.13 0.22; Zn 55: -0.46 2.97 -2.20", "about_this_form": ["The film doesn't go back once this defect is undone, so its changes include a lasting rearrangement."], "atoms": [{"line": "O 1s of atom 123", "is": "the most changed O within 4 Å", "neighbours_(and_how_many_O_each_metal_has)": "Zn at 1.88 Å (3 O), Zn at 1.94 Å (3 O), Zn at 1.94 Å (4 O), Zn at 2.07 Å (5 O)", "from_the_defect_Å": 2.75, "in_the_perfect_film": "Zn at 1.92 Å (4 O), Zn at 1.93 Å (4 O), Zn at 1.96 Å (4 O), Zn at 2.02 Å (5 O)", "moved_from_there_Å": 0.22, "initial-state_shift_in_r²SCAN_eV": 0.22, "of_which_the_change_from_the_perfect_film_eV": 0.63, "shift_with_the_hole_eV": {"r²SCAN": 0.38, "LAK": 0.37, "HSE06": 0.37}}, {"line": "Zn 2p of atom 62", "is": "the nearest metal to an H on metal", "neighbours": "O at 1.94, 1.98 and 2.01 Å; H at 1.64 Å; nearest metal Zn at 2.90 Å", "from_the_defect_Å": 1.64, "in_the_perfect_film": "O at 1.92, 1.92, 1.97 and 2.05 Å; nearest metal Zn at 2.95 Å", "moved_from_there_Å": 0.16, "initial-state_shift_in_r²SCAN_eV": 0.52, "of_which_the_change_from_the_perfect_film_eV": 0.95, "shift_with_the_hole_eV": {"r²SCAN": 0.16, "LAK": 0.11, "HSE06": 0.16}}], "other_atoms_within_4_Å": {"columns": "the atom (and its neighbours), its distance from the defect in Å, its initial-state shift in r²SCAN, and the change in that from the perfect film, in eV", "rows": ["In 11 (5 O and 1 H, was 6 O) 1.95 0.01 0.15", "O 129 (In2Zn, was In3Zn) 2.44 -0.64 -0.38", "Zn 48 (4 O) 2.69 0.03 -0.05", "Zn 46 (4 O) 2.69 -0.18 0.14", "In 7 (5 O) 2.71 0.11 0.42", "O 94 (Zn4) 2.74 0.11 -0.08", "O 135 (In2Zn2) 2.75 -0.12 -0.11", "O 127 (InZn3) 2.86 0.10 -0.19", "O 116 (In2Zn2) 2.88 0.04 0.15", "O 113 (Zn4) 3.09 0.27 0.16", "O 151 (In2Zn2) 3.14 0.17 -0.04", "O 145 (In2Zn2) 3.19 0.38 0.26", "O 90 (Zn4) 3.24 0.58 0.16", "Zn 71 (4 O) 3.35 0.37 -0.09", "O 143 (InZn3) 3.40 0.17 0.14", "Zn 31 (4 O) 3.46 -0.33 -0.08", "Zn 35 (4 O) 3.46 0.30 0.11", "Zn 28 (4 O) 3.60 -0.07 0.09", "Zn 55 (4 O) 3.73 0.24 -0.07"]}, "initial-state_shifts_in_r²SCAN_of_the_cell's_80_O": {"mean_change_from_the_perfect_film_of_the_11_within_4_Å_eV": 0.06, "greatest_eV": {"here": 0.67, "at_the_same_sites_in_the_perfect_film": 0.66}, "number_over_+0.8_eV": {"here": 0, "at_the_same_sites_in_the_perfect_film": 0}}, "rough_addition_to_the_shifts_beside_the_defect_if_it_were_alone,_with_no_background_or_free_carriers,_as_a_point_charge_in_the_film's_calculated_static_permittivity_eV": 0.2, "mean_seconds_for_one_hole_on_16_vCPUs,_with_the_last_two_starting_from_r²SCAN's_orbitals": {"the start in PBEsol": 166, "r²SCAN": 270, "LAK": 511, "HSE06": 1994}, "run_times": ["r²SCAN ground state, with core levels and field gradients, in VASP, 2 runs (153 atoms): 464 to 498 s each on 16 vCPUs (AMD EPYC).", "single points with a core hole in r²SCAN, then LAK, then HSE06, in VASP, 2 runs (153 atoms): 2,560 to 3,326 s each on 16 vCPUs (AMD EPYC, Intel Xeon).", "LAK ground state, with core levels and field gradients, in VASP (153 atoms): 569 s on 16 vCPUs (AMD EPYC).", "HSE06 ground state, with core levels and field gradients, in VASP (153 atoms): 2,219 s on 16 vCPUs (AMD EPYC)."]}